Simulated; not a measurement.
{"formula": "V12MnAl3", "space_group": "Pmmm", "property": "electric field gradients and quadrupole couplings", "method": {"name": "r²SCAN", "program": "dft", "known_error": "In our tests on 74 crystals, none a known magnet or with a U, 83 quadrupole couplings lay typically 10% from the measured ones, but small ones can be far off, and in four salts with nearly degenerate d orbitals Fe's Mössbauer splittings were mostly 1.6 to 3 times too large."}, "notes": ["The gradients are for atoms at rest. Vzz is the tensor's principal value of largest size. A coupling is the size of eQVzz/h, for the isotope's tabulated quadrupole moment Q (Stone, IAEA, INDC(NDS)-0833, 2021). A site's number counts its element's sites in the structure's order.", "The gradients are those of the magnetic state, whose order, uneven filling of the orbitals or slight distortion can give a site a gradient or an asymmetry that the structure's symmetry forbids. Where it makes a site's atoms differ, the largest is given. An NQR line leaves out the hyperfine field of that order, which would split it.", "The remaining notes are on the crystal's structure and ground state.", "r²SCAN can give a metal moments that are too large, or that the real one lacks, and can choose the wrong order."], "caution": "Some of these results are doubtful; see the notes after them.", "values": {"sites": {"V1": {"Vzz_1e21_V_per_m2": 3.18, "asymmetry": 0.6, "isotope": "51V", "quadrupole_coupling_size_MHz": 4.0, "highest_NQR_line_MHz": 0.825}, "V2": {"Vzz_1e21_V_per_m2": 4.86, "asymmetry": 0.11, "isotope": "51V", "quadrupole_coupling_size_MHz": 6.11, "highest_NQR_line_MHz": 1.31}, "V3": {"Vzz_1e21_V_per_m2": 5.29, "asymmetry": 0.43, "isotope": "51V", "quadrupole_coupling_size_MHz": 6.65, "highest_NQR_line_MHz": 1.4}, "V4": {"Vzz_1e21_V_per_m2": 3.37, "asymmetry": 0.04, "isotope": "51V", "quadrupole_coupling_size_MHz": 4.23, "highest_NQR_line_MHz": 0.907}, "V5": {"Vzz_1e21_V_per_m2": 3.94, "asymmetry": 0.31, "isotope": "51V", "quadrupole_coupling_size_MHz": 4.95, "highest_NQR_line_MHz": 1.05}, "Mn": {"Vzz_1e21_V_per_m2": 0.65, "asymmetry": 0.3, "isotope": "55Mn", "quadrupole_coupling_size_MHz": 5.19, "highest_NQR_line_MHz": 1.53}, "Al1": {"Vzz_1e21_V_per_m2": 0.2, "asymmetry": 0.94, "Vzz_axis": "along c", "isotope": "27Al", "quadrupole_coupling_size_MHz": 0.713, "highest_NQR_line_MHz": 0.191}, "Al2": {"Vzz_1e21_V_per_m2": 0.06, "asymmetry": 0.85, "Vzz_axis": "along b", "isotope": "27Al", "quadrupole_coupling_size_MHz": 0.209, "highest_NQR_line_MHz": 0.057}}}, "structure": {"cell": {"a": 4.755, "b": 4.778, "c": 9.505}, "sites": [["V", "2i", 0.2557, 0, 0], ["V", "2j", 0.2526, 0, 0.5], ["V", "2r", 0, 0.5, 0.1204], ["V", "2r", 0, 0.5, 0.3738], ["V", "4v", 0.5, 0.256, 0.2447], ["Mn", "1f", 0.5, 0.5, 0], ["Al", "1h", 0.5, 0.5, 0.5], ["Al", "2q", 0, 0, 0.2502]], "relaxed_in": "r²SCAN", "starting_structure": "a calculated one from the Alexandria database"}, "ground_state": {"method": "r²SCAN", "program": "dft", "energy_above_hull_meV_per_atom": 77, "magnetic_order": "ferrimagnetic"}, "notes_on_the_results": {"notes": ["By Löwdin's projections, Al1's p orbital along the axis of Vzz holds 0.94 electrons, and the two across it 0.94 each on average; Al2's p orbital along the axis of Vzz holds 0.94 electrons, and the two across it 0.94 each on average. These counts move charge from anions to cations, so they compare only between sites with like neighbours, and to about 0.03 electron. In our tests an imbalance of under 0.2 electron followed the gradient poorly.", "At V1, V2, V3, V4, V5 and Mn, a coarser mesh of k-points may change the gradient by up to a quarter, or by 0.04 × 10²¹ V/m² where it is small.", "Where the asymmetry is near 1, Vzz's sign and axis say little."]}, "run_times": {"this_property": ["r²SCAN single point with electric field gradients, 2 runs (16 atoms, spin-polarised): 80 s (448 k-points) and 2.3 min (900 k-points) on 16 vCPUs (AMD EPYC).", "r²SCAN single point (16 atoms, 448 k-points, spin-polarised): 81 s on 16 vCPUs (AMD EPYC).", "Together these used 79 vCPU-minutes."]}}